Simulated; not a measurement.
{"formula": "Y8NiPd2", "space_group": "C2/m", "property": "magnetic moments under pressure", "method": {"name": "r²SCAN, from cells of slightly less and more volume with the shape and atoms relaxed, at 0 K", "program": "dft", "known_error": "In our tests of r²SCAN on three strongly magnetic metals, the net moment's fall with pressure was within 12% of the measured one in two of them, but three times too small in YFe₂, and in 29 crystals whose d ln m/d ln V was 1 or more, another meta-GGA found no magnetic order in half, and typically differed by a factor of two in the rest."}, "notes": ["The remaining notes are on the crystal's structure and ground state.", "r²SCAN can give a metal moments that are too large, or that the real one lacks, and can choose the wrong order."], "caution": "The crystal's structure or ground state is in some doubt; see the notes after the results.", "values": {"log_moment_slope_with_log_volume": 1.36, "hydrostatic_bulk_modulus_GPa": 55.0}, "structure": {"cell": {"a": 17.322, "b": 5.121, "c": 6.722, "beta": 105.38}, "sites": [["Y", "4i", 0.0893, 0, 0.4434], ["Y", "4i", 0.1642, 0, 0.9749], ["Y", "4i", 0.2974, 0, 0.6796], ["Y", "4i", 0.4666, 0, 0.2105], ["Ni", "2a", 0, 0, 0], ["Pd", "4i", 0.3107, 0, 0.2748]], "relaxed_in": "r²SCAN", "starting_structure": "a calculated one from the Alexandria database"}, "ground_state": {"method": "r²SCAN", "program": "dft", "energy_above_hull_meV_per_atom": 68, "magnetic_order": "antiferromagnetic", "kind_of_order_is_decided_in_this_method": false}, "notes_on_the_results": {"notes": ["With 2% less and more volume (steps of 0.02 in ln V), and the shape and atoms relaxed, in the same magnetic order, the pressure changes by +1.14 and −1.06 GPa, which is a bulk modulus of 55.0 GPa. Each 1% of volume changes a by 0.34%, b by 0.32% and c by 0.28%, and the angles too.", "The integral of the spin density's size, which is 0.23 μB per atom, changes by −2.87% when squeezed and by +2.57% when stretched, so d ln m/d ln V is 1.36.", "The remaining notes are on the crystal's structure and ground state.", "The magnetic order is undecided, since the lowest states are too close to rank with confidence."]}, "run_times": {"this_property": ["r²SCAN relaxation in a fixed cell, 9 runs (22 atoms, 168 k-points, spin-polarised): from 2.7 min (3 steps) to 8.9 min (4 steps) on 16 vCPUs (Intel Xeon), summing to 52 min."]}}